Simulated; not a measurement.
{"formula": "Cs", "space_group": "Im-3m", "property": "Bader charges", "method": {"name": "r²SCAN, with Bader's analysis of the density", "program": "our DFT code", "known_error": "In our tests on over 100 crystals, our DFT code's and VASP's mean charges of an element differed by 0.01 e in the median, and by about 0.3 e at most, in perchlorates, where our DFT code's match a calculation with all the electrons."}, "notes": ["A Bader charge is not an oxidation state: in a salt it's usually smaller, and in an alloy it also counts how the atoms share the space.", "Our own script averages the atoms' charges, and gives any maximum of the density on a bond between two like atoms of a non-metal or metalloid to those atoms.", "Electrons between the atoms, as in an electride, count as an atom's unless the density has a maximum there."], "caution": "The crystal's structure or ground state is in some doubt; see the notes after the results.", "values": {"mean_charges_e": {"Cs": 0.03}, "mean_basin_volumes_Å3": {"Cs": 120.2}, "electrons_outside_the_atoms_per_formula_unit": 0.03}, "structure": {"cell": {"a": 6.276}, "sites": [["Cs", "2a", 0, 0, 0]], "relaxed_in": "r²SCAN", "starting_structure": "a measured one from the Crystallography Open Database"}, "ground_state": {"method": "r²SCAN", "program": "our DFT code", "energy_above_hull_meV_per_atom": 0, "magnetic_order": "none"}, "notes_on_the_results": {"notes": ["The density has maxima away from the nuclei, whose 0.03 electrons per formula unit belong to no atom.", "The basins leave out 3% of the cell, where the density is under 0.001 electrons per bohr³ or belongs to no atom.", "The remaining notes are on the crystal's structure and ground state.", "Its volume ends 11% larger than in the measured structure from which it began, which is beyond the usual error."]}, "run_times": {"this_property": ["Our DFT code, r²SCAN single point with Bader charges (1 atom, 12×12×12 k-mesh): 3 s on 4 vCPUs (AMD EPYC)."]}}